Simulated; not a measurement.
{"formula": "MgZrIr", "space_group": "Pnma", "property": "relaxed structure and formation energy", "method": {"name": "r²SCAN", "program": "dft", "known_error": "On alloys and other crystals with few anions or none in our tests, it missed measured formation enthalpies by 0.05 eV per atom and volumes by 1.5% on average. Its competing phases and elements may have used any of our builds. Put on one zero, their energies agreed within 0.13 meV per atom in nine of ten, but about one magnetic run in fifty ended in another state."}, "notes": ["A learned potential took the relaxation's first steps, and DFT finished it. No distortion of lower symmetry was looked for, except any that an order of spins or orbitals brings, so the crystal may be unstable against one.", "The values with spin–orbit coupling rest on a further run, with no atom moved. All the others leave it out.", "The hull is built from a list of measured and predicted phases of these elements, in the same method. Most of those were relaxed by a learned potential and then loosely by DFT, which in a few left the potential's cell as it was.", "In our tests the cohesive energies of 22 transition metals missed by 0.4 eV per atom on average, and a compound carries its elements' errors in proportion.", "The states at the Fermi level are averaged over about 0.1 eV.", "The formation energy is relative to hcp Mg, ω-Zr (lower in r²SCAN than its usual form) and fcc Ir.", "Our list of phases has no other structure of this formula, so none was compared."], "structure": {"cell": {"a": 5.61, "b": 4.713, "c": 8.23}, "sites": [["Mg", "4c", 0.0107, 0.25, 0.2263], ["Zr", "4c", 0.1812, 0.25, 0.5893], ["Ir", "4c", 0.2031, 0.25, 0.9306]], "relaxed_in": "r²SCAN", "before_relaxation": {"source": "a guess, made by putting other elements into another crystal's structure, and relaxing or resizing it with learned potentials", "space_group": "Pnma", "cell": {"a": 5.612, "b": 4.694, "c": 8.184}, "sites": [["Mg", "4c", 0.0068, 0.25, 0.2319], ["Zr", "4c", 0.1832, 0.25, 0.5934], ["Ir", "4c", 0.1977, 0.25, 0.9384]]}}, "values": {"formation_energy_eV_per_atom": -0.685, "energy_above_hull_meV_per_atom": 0, "cohesive_energy_eV_per_atom": 5.53, "band_gap_eV": 0.0, "states_at_fermi_level_per_eV_per_atom": 0.57, "unenhanced_sommerfeld_coefficient_mJ_per_K2_per_mol_of_atoms": 1.33, "density_g_per_cm3": 9.39, "volume_Å3_per_atom": 18.13, "magnetic_order": "none", "formation_energy_with_spin_orbit_eV_per_atom": -0.677, "band_gap_with_spin_orbit_eV": 0.0, "states_at_fermi_level_with_spin_orbit_per_eV_per_atom": 0.57, "dimensions_of_bonding": 3, "is_polar": false, "nearest_neighbours_Å": {"Mg–Ir": 2.66, "Zr–Ir": 2.69}, "neighbours": {"Mg": "6 Ir (1 at 2.66, 2 at 2.94 and 3 at 3.31 Å), 2 Mg at 2.83 Å and 6 Zr at 3.00 to 3.19 Å", "Zr": "5 Ir at 2.69 to 2.93 Å, 6 Mg at 3.00 to 3.19 Å and 2 Zr at 3.44 Å", "Ir": "6 Mg (1 at 2.66, 2 at 2.94 and 3 at 3.31 Å) and 5 Zr at 2.69 to 2.93 Å"}, "shortest_distances_of_other_pairs_Å": {"Ir–Ir": 3.47}, "lowest_mixture_of_other_formulas": [{"formula": "ZrIr", "space_group": "Cmcm", "share_of_atoms": 0.402, "formation_energy_eV_per_atom": -0.972, "structure_is_from": "the Materials Project"}, {"formula": "Mg44Ir7", "space_group": "F-43m", "share_of_atoms": 0.386, "formation_energy_eV_per_atom": -0.228, "structure_is_from": "the Materials Project"}, {"formula": "Zr5Ir3", "space_group": "P6_122", "share_of_atoms": 0.212, "formation_energy_eV_per_atom": -0.825, "structure_is_from": "the Materials Project"}], "energy_above_that_mixture_meV_per_atom": -31}, "notes_on_the_results": {"notes": ["The relaxed crystal is itself among the listed phases, one built by analogy with a form of MgIrGe.", "No lower state came from starting with parallel or opposed spins."]}, "run_times": {"relaxation_and_ground_state": ["The learned potential PET-MAD, first guess at the structure, which DFT may not use (12 atoms): 13 s on 4 vCPUs (AMD EPYC).", "r²SCAN single point, 9 runs (12 atoms): from 8 s (150 k-points, light settings) to 30 s (150 k-points, spin-polarised, light settings) on 4 vCPUs (AMD EPYC), summing to 2.5 min.", "r²SCAN single point, 4 runs: from 11 s (12 atoms, 420 k-points) to 27 s (24 atoms, 90 k-points, spin-polarised, light settings) on 16 vCPUs (AMD EPYC), summing to 73 s.", "r²SCAN relaxation (12 atoms, 180 k-points, 8 steps): 9 s on 16 vCPUs (AMD EPYC).", "r²SCAN single point with band energies (12 atoms, 224 k-points, bands at 205 k-points): 13 s on 16 vCPUs (AMD EPYC).", "r²SCAN single point with density of states (12 atoms, 90 k-points, 720-point k-mesh for the density of states): 9 s on 16 vCPUs (AMD EPYC).", "r²SCAN+SOC single point with density of states (12 atoms, 90 k-points, 720-point k-mesh for the density of states): 36 s on 16 vCPUs (AMD EPYC).", "Together these used 48 vCPU-minutes."]}}